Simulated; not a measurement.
{"formula": "Cs2NaGaF6", "space_group": "R-3m", "property": "elastic stiffness", "method": {"name": "r²SCAN, from the stresses under strains of about 1% with the atoms relaxed, at 0 K", "program": "dft", "known_error": "In our tests of r²SCAN on semiconductors and insulators without moments, the bulk modulus was typically 6% from the measured one (167 crystals), and the shear modulus 4%, mostly too high (57)."}, "notes": ["The constants are the independent ones, in Voigt's notation, with x along a and y in the plane of a and b.", "The first three moduli are a polycrystal's, as Hill's means of Reuss's and Voigt's bounds, and they give the sound speeds and the Debye temperature. The hydrostatic bulk modulus is a single crystal's, in the limit of zero pressure. The minimum conductivity is Cahill's estimate of what vibrations alone would carry in the same solid fully disordered, at high temperature, and isn't the crystal's.", "An elastically stable crystal can still have unstable vibrations.", "The remaining notes are on the crystal's structure and ground state.", "The gap of a halide in r²SCAN is typically 25 to 35% too narrow, by our tests."], "values": {"bulk_modulus_GPa": 39.7, "shear_modulus_GPa": 20.1, "young_modulus_GPa": 51.7, "poisson_ratio": 0.28, "elastically_stable": true, "elastic_constants_GPa": {"C11": 67.2, "C12": 26.6, "C13": 24.6, "C33": 71.8, "C44": 18.9, "C14": -2.4}, "density_g_per_cm3": 4.65, "hydrostatic_bulk_modulus_GPa": 39.7, "bulk_modulus_bounds_GPa": [39.7, 39.7], "shear_modulus_bounds_GPa": [20.0, 20.3], "universal_anisotropy_index": 0.09, "bulk_over_shear_modulus": 1.97, "young_moduli_along_x_y_z_GPa": [52.6, 52.6, 58.9], "linear_compressibilities_along_x_y_z_per_TPa": [8.54, 8.54, 8.07], "longitudinal_sound_speed_km_per_s": 3.79, "transverse_sound_speed_km_per_s": 2.08, "mean_sound_speed_km_per_s": 2.32, "debye_temperature_K": 269, "minimum_lattice_thermal_conductivity_W_per_m_K": 0.67}, "structure": {"cell": {"a": 6.227, "c": 30.17}, "sites": [["Cs", "6c", 0, 0, 0.1278], ["Cs", "6c", 0, 0, 0.2818], ["Na", "6c", 0, 0, 0.403], ["Ga", "3a", 0, 0, 0], ["Ga", "3b", 0, 0, 0.5], ["F", "18h", 0.1411, 0.8589, 0.4621], ["F", "18h", 0.1458, 0.8542, 0.036]], "relaxed_in": "r²SCAN", "starting_structure": "a calculated one from the Materials Project"}, "ground_state": {"method": "r²SCAN", "program": "dft", "energy_above_hull_meV_per_atom": 0, "magnetic_order": "none"}, "run_times": {"this_property": ["r²SCAN relaxation in a fixed cell for the elastic constants, 5 runs (20 atoms, 64 k-points): from 11 s (2 steps) to 53 s (4 steps) on 4 vCPUs, summing to 2.9 min."]}}